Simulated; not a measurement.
{"formula": "BaCrF6", "space_group": "C2/m", "property": "band gap", "method": {"name": "HSE06, without phonons or spin–orbit coupling", "program": "dft", "known_error": "In our tests on 44 magnetic insulators of 3d metals, HSE06 missed the measured gap, mostly an edge of absorption, by 0.7 eV on average, and was usually too wide."}, "notes": ["Excitations within a partly filled d shell can absorb light far below this gap.", "Coordinates of k are in the reciprocal axes of the conventional cell.", "The remaining notes are on the crystal's structure and ground state.", "r²SCAN+U can choose the wrong magnetic order, or give one to a crystal that really has none.", "With a U, an order of the d orbitals can distort a crystal far more than it really does."], "caution": "The crystal's structure or ground state is in some doubt; see the notes after the results.", "structure": {"cell": {"a": 6.433, "b": 7.429, "c": 4.774, "beta": 102.79}, "sites": [["Ba", "2a", 0, 0, 0], ["Cr", "2d", 0, 0.5, 0.5], ["F", "4i", 0.2289, 0, 0.577], ["F", "8j", 0.0949, 0.3299, 0.7697]], "relaxed_in": "r²SCAN+U (U = 1 eV on Cr)", "starting_structure": "a measured one from the Crystallography Open Database"}, "values": {"band_gap_eV": 3.08, "gap_type": "direct", "valence_top_at": "zone-boundary point k = (0, 1, 0)", "conduction_bottom_at": "zone-boundary point k = (0, 1, 0)", "least_direct_gap_eV": 3.08, "sizes_of_the_largest_moments_within_atomic_spheres_μB": {"Cr": 1.63}}, "ground_state": {"method": "r²SCAN+U", "program": "dft", "energy_above_hull_meV_per_atom": 0, "band_gap_eV": 1.07, "magnetic_order": "ferromagnetic", "kind_of_order_is_decided_in_this_method": false}, "notes_on_the_results": {"notes": ["Both edges belong to the majority spin.", "The remaining notes are on the crystal's structure and ground state.", "The crystal's relaxation began in space group R-3m with 8 atoms in the primitive cell, and didn't keep that symmetry.", "Learned potentials relaxed some other structures of this formula and put them higher, and DFT didn't calculate them, so one may still be lower.", "The magnetic order is undecided, since the lowest states are too close to rank with confidence.", "The gap depends on the order: in r²SCAN+U and on the same k-points, another state, with opposed spins and no net moment, has a gap that is 0.10 eV wider."]}, "run_times": {"this_property": ["HSE06 single point with band energies (8 atoms, 75 k-points, bands at 3 k-points, spin-polarised): 2.1 min on 16 vCPUs (AMD EPYC)."]}}